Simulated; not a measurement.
{"formula": "Bi4O7", "space_group": "P-1", "property": "lattice thermal conductivity", "of": {"temperature_K": 600}, "method": {"name": "the phonons' Boltzmann equation with three-phonon, four-phonon and isotope scattering, and wave-like tunnelling between branches, on forces from r²SCAN", "program": "The DFT code, phono3py 4.13 and FourPhonon 1.3, with our own scripts for the force constants", "known_error": "In our tests near 300 K, some in PBEsol, crystals that were too anharmonic for this method or had imaginary modes came out at 0.3 to 4 times the measured value."}, "notes": ["An element's sites are numbered in the order in which the structure lists them.", "Wavevectors q are in the reciprocal axes of the conventional cell.", "The vibrations are calculated without spin–orbit coupling, which can shift them with such heavy atoms.", "The remaining notes are on the crystal's structure and ground state.", "The gap in r²SCAN is typically 20 to 30% too narrow, by our tests."], "caution": "Some of these results are doubtful; see the notes after them.", "values": {"conductivity_W_per_m_K": null}, "structure": {"cell": {"a": 6.768, "b": 7.008, "c": 7.817, "alpha": 72.69, "beta": 88.8, "gamma": 76.67}, "sites": [["Bi", "1a", 0, 0, 0], ["Bi", "1b", 0, 0, 0.5], ["Bi", "2i", 0.2631, 0.4889, 0.3807], ["Bi", "2i", 0.2739, 0.5193, 0.875], ["Bi", "2i", 0.4837, 0.0065, 0.7586], ["O", "2i", 0.1113, 0.9113, 0.7733], ["O", "2i", 0.1017, 0.6817, 0.535], ["O", "2i", 0.1063, 0.6836, 0.1304], ["O", "2i", 0.2861, 0.0463, 0.4372], ["O", "2i", 0.2844, 0.068, 0.0234], ["O", "2i", 0.4758, 0.3759, 0.6907], ["O", "2i", 0.4739, 0.3387, 0.132]], "relaxed_in": "r²SCAN", "starting_structure": "a measured one from the Crystallography Open Database"}, "ground_state": {"method": "r²SCAN", "program": "dft", "energy_above_hull_meV_per_atom": 0, "magnetic_order": "none"}, "notes_on_the_results": {"notes": ["The conductivity isn't settled, since at 600 K the calculated widths of its phonons are on average 14.9% of their frequencies, and we trust this perturbation theory only up to 8%. The fitted force constants give no imaginary phonon.", "The solution itself came to 0.88 W/(m K), as a mean over directions. That and the figures below may be far off, and count as no values. In our tests, crystals that were too anharmonic mostly came out at 0.4 to 0.9 times their measured conductivities, but CuI at 4 times. The force constants were fitted to the forces in 142 randomly displaced supercells, with Born charges found by perturbation theory with r²SCAN.", "By direction, the solution came to 0.82 W/(m K) along a, 0.79 along b and 1.02 along c, and its principal values are 0.75, 0.86 and 1.03. The lowest lies 27° from b.", "The heat capacity is 2.53 MJ/(m³ K). In displacements as large as classical thermal motion's, the cubic forces are 23% of the harmonic ones. The strongest bonds set that figure, which says little of a loosely held atom. Over all the modes, most of which carry little heat, the phonons' widths are on average 14.9% of their frequencies. Four-phonon collisions make 38% of the scattering of those that carry the heat.", "Half of the heat is carried by phonons below 49 cm⁻¹, and nine tenths below 440, in a spectrum that reaches 644. Half is carried by free paths of over 0.79 nm, in modes that hold 2.2% of the heat capacity. Half is carried by phonons that are faster than 1.6 km/s, and half by those that live longer than 0.75 ps. These medians follow whichever modes still carry the heat, so more scattering can raise them.", "By frequency, in steps of 100 cm⁻¹ from zero, the shares of the heat are 66, 12, 7, 4, 3 and 7%, with 1% above 600. By branch, counted from the lowest at each wavevector, the first 6 carry 17, 18, 15, 2, 1 and 1%, and the other 60 together 46%.", "These are the 8 modes with the largest shares of the heat on this mesh of 343 wavevectors, each with its number of equivalent wavevectors, its frequency, speed and lifetime, and their joint share: branch 3 at q = (0, 0, 1/7), ×2, 27 cm⁻¹, 4.1 km/s, 5.2 ps, 3.9%; branch 1 at q = (0, 0, 1/7), ×2, 12 cm⁻¹, 1.9 km/s, 19 ps, 3.1%; branch 3 at q = (1/7, 0, 0), ×2, 28 cm⁻¹, 3.5 km/s, 4.0 ps, 2.6%; branch 2 at q = (1/7, 0, 0), ×2, 17 cm⁻¹, 2.2 km/s, 8.9 ps, 2.5%; branch 3 at q = (0, 1/7, 1/7), ×2, 31 cm⁻¹, 3.7 km/s, 2.5 ps, 1.8%; branch 1 at q = (1/7, 1/7, 0), ×2, 17 cm⁻¹, 1.9 km/s, 8.6 ps, 1.6%; branch 2 at q = (0, 0, 1/7), ×2, 16 cm⁻¹, 2.4 km/s, 4.7 ps, 1.2%; branch 1 at q = (0, 1/7, 1/7), ×2, 16 cm⁻¹, 1.9 km/s, 6.5 ps, 1.2%. The modes nearest Γ also stand for the longer waves that the mesh misses, so their shares, and those of the lowest frequencies, depend on the mesh. The four-phonon rates are sampled at random, so the lifetime and share of a mode that is scattered mostly that way can be far off.", "It would be 22% higher without four-phonon scattering, the same with one isotope of each element, and the same by relaxation times. Tunnelling between modes gives 72% of it, or 0.63 W/(m K), which is left out of the shares of the heat above. Our own correction for the longest sound waves, which phono3py's mesh samples poorly, gives 4% of the conductivity. In grains of 100 nm, whose walls scatter every phonon, it is 0.86 W/(m K), or 98% as much. Of the heat in those grains, tunnelling aside, half is carried below 57 cm⁻¹ and nine tenths below 485, and the lowest three branches carry 47%. With the bulk crystal's tunnelling, the conductivity within such a grain is 0.81 W/(m K) along a, 0.78 along b and 1.00 along c. Tunnelling isn't calculated again for the mean values without four-phonon scattering, with one isotope of each element and in grains, but is held at 0.63 W/(m K).", "By the fitted force constants, the lowest optical mode at Γ is 51 cm⁻¹, with 92% of its kinetic energy on Bi (52% on Bi4 and 17% on Bi5); and the lowest mode of the waves that double the cell, at q = (0, 1/2, 0), is 16 cm⁻¹, with 89% of its kinetic energy on Bi (34% on Bi4 and 23% on Bi5) and 11% on O. Under 40 cm⁻¹ the fit can be off by tens of cm⁻¹, and can hide a weak instability.", "At 600 K its phonons are strongly damped. Heat then also shifts their frequencies, which is left out, and can change the value by a third or more.", "A separate calculation of its harmonic spectrum, by frozen waves, found no imaginary mode at its own wavevectors."]}, "run_times": {"this_property": ["Drawing of randomly displaced supercells: 5 s on 4 vCPUs (AMD EPYC).", "r²SCAN single point, 146 runs: from 10 s (66 atoms, 6 k-points) to 85 s (110 atoms, 16 k-points) on 16 vCPUs (AMD EPYC), summing to 64 min.", "r²SCAN DFPT permittivity and Born charges with their ground state (22 atoms, 48 k-points, further k-points of its own for the field's response): 41 s on 16 vCPUs (AMD EPYC).", "phono3py and FourPhonon, phonon Boltzmann transport with three-phonon scattering and randomly sampled four-phonon processes, after a fit of force constants to given forces (22 atoms, 343 three-phonon q-points): 16 min on 16 vCPUs (Intel Xeon).", "Together these used 22 vCPU-hours."]}}